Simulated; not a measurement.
{"formula": "V12ZnAl3", "space_group": "Pmmm", "property": "orbital make-up of the electronic states", "method": {"name": "r²SCAN, with Löwdin's projections of the states", "program": "our DFT code", "known_error": "In our tests on 61 crystals, our DFT code and VASP agreed within 0.05 eV on a centre and 1 point on a share nine times in ten, but another choice of orbitals often changes a share by 10 to 60% of itself, and typically moves a centre by 0.1 eV, or by 0.3 for an early metal's d and 0.7 for a metal's p."}, "notes": ["Our DFT code projects the states on free atoms' orbitals, made orthogonal by Löwdin's method, and our own script averages over energy, so counts and shares are approximate.", "A shell's centre is the mean energy of the middle 80% of its filled states, over all its element's atoms, and its marks are the means around their 10% and 90% points. Its count includes its share of the bonds, so a formally empty shell has one too.", "In our tests against measurement (in arXiv:1505.05245 and arXiv:2007.11150), r²SCAN put the d states of Zn and Cd 1.6 to 3.2 eV too high.", "Energies are from the Fermi level, and states are counted down to −17 eV. A shell may have gaps between its marks, so its centre is a mean and needn't be a level. Weight in a distant band can pull a mark far out, and the centre too.", "Densities of states are of both spins, and are converged to about 5%, except beside narrow peaks and in dips. Those at the Fermi level are averaged over about 0.1 eV, so beside a steep edge they take in its tail.", "The rest of the states lies in shells that aren't named, such as most elements' outer s, or in no orbital, as between the atoms. Most metals' empty p shells aren't projected on, so their neighbours' counts and shares take in part of that weight.", "The remaining notes are on the crystal's structure and ground state.", "r²SCAN can give a metal moments that are too large, or that the real one lacks, and can choose the wrong order."], "values": {"filled_shells": {"V 3d": {"electrons_per_atom": 4.0, "centre_eV": -1.42, "lower_mark_eV": -3.3, "upper_mark_eV": -0.3}, "Zn 3d": {"electrons_per_atom": 9.9, "centre_eV": -7.27, "lower_mark_eV": -7.3, "upper_mark_eV": -7.2}, "Al 3p": {"electrons_per_atom": 2.6, "centre_eV": -2.65, "lower_mark_eV": -4.7, "upper_mark_eV": -0.9}}, "states_at_the_fermi_level_per_eV_per_atom": 1.02, "mean_states_per_eV_per_atom_in_ranges_from_the_fermi_level": {"−1.5 to 0 eV": 1.27, "−0.3 to 0 eV": 1.38, "0 to 0.3 eV": 0.91, "0 to 1.5 eV": 0.8}, "shares_at_the_fermi_level_percent": {"V 3d": 88, "Al 3p": 4, "the rest": 8}, "states_at_the_fermi_level_per_eV_per_atom_of_its_element": {"V 3d": 1.19, "Zn 3d": 0.042, "Al 3p": 0.2}}, "structure": {"cell": {"a": 4.771, "b": 4.779, "c": 9.567}, "sites": [["V", "2i", 0.2492, 0, 0], ["V", "2j", 0.2495, 0, 0.5], ["V", "2r", 0, 0.5, 0.1234], ["V", "2r", 0, 0.5, 0.3712], ["V", "4v", 0.5, 0.2497, 0.2504], ["Zn", "1f", 0.5, 0.5, 0], ["Al", "1h", 0.5, 0.5, 0.5], ["Al", "2q", 0, 0, 0.2506]], "relaxed_in": "r²SCAN", "starting_structure": "a calculated one from the Alexandria database"}, "ground_state": {"method": "r²SCAN", "program": "our DFT code", "energy_above_hull_meV_per_atom": 92, "magnetic_order": "ferromagnetic"}, "notes_on_the_results": {"notes": ["Within 1.5 eV of the Fermi level the density of states, per eV and atom and averaged over about 0.1 eV, is highest (1.46) at −0.20 eV. It stays above half of that from −2.48 to +0.62 eV, which reaches beyond those 1.5 eV. Within 1.5 eV of the Fermi level it is lowest (0.57) at +0.80 eV."]}, "run_times": {"this_property": ["Our DFT code, r²SCAN single point with density of states (16 atoms, 256 k-points, 1,372-point k-mesh for the density of states, spin-polarised): 1.8 min on 16 vCPUs (AMD EPYC)."]}}